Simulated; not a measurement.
{"formula": "SrFe2OS2", "space_group": "Pmmn", "property": "Bader charges", "method": {"name": "r²SCAN, with Bader's analysis of the density", "program": "our DFT code", "known_error": "In our tests on over 100 crystals, our DFT code's and VASP's mean charges of an element differed by 0.01 e in the median, and by about 0.3 e at most, in perchlorates, where our DFT code's match a calculation with all the electrons."}, "notes": ["A Bader charge is not an oxidation state: in a salt it's usually smaller, and in an alloy it also counts how the atoms share the space.", "Our own script averages the atoms' charges, and gives any maximum of the density on a bond between two like atoms of a non-metal or metalloid to those atoms.", "The remaining notes are on the crystal's structure and ground state.", "r²SCAN can choose the wrong magnetic order, or give one to a crystal that really has none."], "caution": "The crystal's structure or ground state is in some doubt; see the notes after the results.", "values": {"mean_charges_e": {"Sr": 1.58, "Fe": 1.07, "O": -1.32, "S": -1.2}, "mean_basin_volumes_Å3": {"Sr": 17.7, "Fe": 12.5, "O": 15.1, "S": 27.2}}, "structure": {"origin_choice": 2, "cell": {"a": 3.857, "b": 9.212, "c": 6.323}, "sites": [["Sr", "2a", 0.25, 0.25, 0.0017], ["Fe", "4e", 0.25, 0.5704, 0.3847], ["O", "2b", 0.25, 0.75, 0.2462], ["S", "4e", 0.25, 0.5481, 0.7469]], "relaxed_in": "r²SCAN", "starting_structure": "a calculated one from the Materials Project"}, "ground_state": {"method": "r²SCAN", "program": "our DFT code", "energy_above_hull_meV_per_atom": 0, "magnetic_order": "antiferromagnetic"}, "notes_on_the_results": {"notes": ["The remaining notes are on the crystal's structure and ground state.", "In its magnetic order, a distortion strains the crystal by up to 1.0% and shifts atoms by up to 0.05 Å, which is averaged out in the structure that is given.", "Without a U, the gap in r²SCAN of a compound with moments on an open d shell can be several times too narrow."]}, "run_times": {"this_property": ["Our DFT code, r²SCAN single point with Bader charges (24 atoms, 96 k-points, spin-polarised): 47 s on 16 vCPUs (AMD EPYC)."]}}